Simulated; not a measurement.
{"formula": "AgIn3P2Se2", "space_group": "P-4m2", "property": "band gap", "method": {"name": "HSE06, without phonons or spin–orbit coupling, but for the values that name the coupling", "program": "dft", "known_error": "In our tests on 80 compounds of Cu or Ag, HSE06 missed the measured gap by 0.35 eV on average, and was usually too narrow."}, "structure": {"cell": {"a": 4.173, "c": 12.184}, "sites": [["Ag", "1a", 0, 0, 0], ["In", "1d", 0, 0, 0.5], ["In", "2f", 0.5, 0.5, 0.2598], ["P", "2g", 0, 0.5, 0.3796], ["Se", "2g", 0, 0.5, 0.8686]], "relaxed_in": "r²SCAN+rVV10", "starting_structure": "a calculated one, made by putting other elements into a structure from the Materials Project or the Crystallography Open Database and relaxing it with the learned potential PET-OMat"}, "values": {"band_gap_eV": 0.94, "gap_type": "direct", "valence_top_at": "Γ", "conduction_bottom_at": "Γ", "least_direct_gap_eV": 0.94, "band_gap_with_spin_orbit_eV": 0.91}, "ground_state": {"method": "r²SCAN+rVV10", "program": "dft", "energy_above_hull_meV_per_atom": 12, "band_gap_eV": 0.43, "magnetic_order": "none"}, "notes_on_the_results": {"notes": ["The gap with spin–orbit coupling is HSE06's, less the 0.03 eV that the coupling takes from the gap in r²SCAN on this structure."]}, "run_times": {"this_property": ["HSE06 single point, 2 runs (8 atoms, 147 k-points): 57 to 63 s each on 16 vCPUs (Intel Xeon).", "r²SCAN single point, 2 runs (8 atoms): 8 s (50 k-points) and 16 s (243 k-points) on 4 vCPUs (Intel Xeon).", "r²SCAN single point with band energies, 2 runs (8 atoms, 128 k-points): 11 s (bands at 3 k-points) and 32 s (bands at 78 k-points) on 4 vCPUs (Intel Xeon).", "r²SCAN+SOC single point with band energies (8 atoms, 100 k-points, with a search for the band edges): 3.1 min on 16 vCPUs (AMD EPYC).", "Together these used 86 vCPU-minutes.", "Of these, the runs added for a study of the band edges with spin–orbit coupling used 54 vCPU-minutes."]}}